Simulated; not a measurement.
{"material": "amorphous SiO₂/largely crystalline HfO₂ with an oxide layer of 50% Ce and 50% Yb, at 3.6×10¹⁴ cations/cm²", "family": "thinner and thicker dipole layers between amorphous silica and largely crystalline hafnia", "design": {"dopant": "Ce", "codopant": "Yb", "share": 50, "cations": 4}, "added_cations_1e14_per_cm2": {"Ce": 1.81, "Yb": 1.81}, "method": "Learned potentials made this structure. NEP89 quenched the two films, and PET-MAD relaxed them, and then, with every mass set to 25 u, melted the middle of the stack at 5000 K, held it at 3200 K for 4.5 ps, cooled it to 1400 K in 9 ps and then to 100 K, and relaxed it. r²SCAN in VASP at 420 eV (PAW, Γ point, dipole correction) then relaxed it for up to 12 steps, towards 0.12 eV/Å. Atoms tagged 0 stayed where the potentials put them, and those tagged 2 moved as one body. A threshold shift is the vacuum step of a blank, which is the same stack with a layer of HfO₂, less this stack's. The learned potential is poor for open 4f shells, so it melted Lu in place of Yb, and only the DFT relaxation tells the two apart. There Yb is trivalent, with its 4f electrons held in the core, so their levels are left out of the gap. Our DFT code has no PAW file of Eu, Gd or Yb with 4f in the core, so VASP calculated these cells. The undoped ones are our DFT code's. The blank's layer has as many cations as this one. What HSE06 adds to the blank is taken from a blank with eight. No cell was tested for whether bonds still join the silica to the hafnia.", "check_against_measurements": "At this dose the method failed its check. With La, Al and Y, mean shifts from the blank were 0.165 V off, where predicting no shift gives 0.166, though the three came out in the measured order. From the stack with no layer, which wasn't the check's zero, they were 0.05 V off. The measured values were interpolated or scaled from other doses, and the other elements and quantities are unchecked at this one. No measured shift was compared for Ce. No measured shift was compared for Yb.", "limits": "There is no silicon channel, gate metal or fixed charge, and the layer was put at the interface by hand. The potentials have no explicit long-range electrostatics. PET-MAD's energies favour large dipoles more than r²SCAN's do, so it probably exaggerates differences between layers. The slab's free faces can set its gap. The melt's height is fixed by an assumed volume for each oxide, which the added thickness mostly repeats.", "note": "This is one small glass. Its step scatters from glass to glass by 0.6 to 1.2 V, depending on the layer, so only the mean of many is a prediction. A state's shares are of its weight inside VASP's PAW spheres, and another division would give other shares.", "zero_of_the_shifts": "The blank only adds HfO₂ to HfO₂, which should shift nothing, yet its vacuum step lies 0.21 ± 0.05 V from that of the stack with no layer, for an unknown cause. So the zero of these shifts is unsure by about that much, and those from the blank were mostly more negative than the measured ones.", "threshold_shift_of_all_cells_V": {"mean": -0.228, "standard_error": 0.074, "cells": 122, "mean_from_the_stack_with_no_layer": -0.015}, "r2SCAN": {"vacuum_step_hafnia_less_silica_eV": -0.562, "slab_gap_eV": 1.541, "highest_filled_state_shares": {"O": 0.95, "Si": 0.0, "Hf": 0.05, "Ce": 0.0, "Yb": 0.0}, "lowest_empty_state_shares": {"O": 0.0, "Si": 0.0, "Hf": 0.0, "Ce": 1.0, "Yb": 0.0}, "threshold_shift_V": -0.131, "largest_force_left_eV_per_angstrom": 1.049, "dopants": {"Ce": {"effective_coordination_number": 4.32, "oxygen_bond_angstrom": 2.173, "share_of_its_oxygens_on_Si": 0.67, "share_of_its_oxygens_on_Hf": 0.56}, "Yb": {"effective_coordination_number": 4.56, "oxygen_bond_angstrom": 2.162, "share_of_its_oxygens_on_Si": 0.78, "share_of_its_oxygens_on_Hf": 0.56}}, "Si_O_Si_bridges": 40, "oxygens_on_one_Si": 17, "O_O_bonds": 0}, "structure_from_the_learned_potentials": {"cell_angstrom": [10.5, 10.5, 28.0], "elements": "O Si O O Si O O O O O O O Si Si O O Si Si O O Si O O O O O O Si Si O Si Si O Si Si Si O Si O O O Si Si O O O O O Si Si O O Si Si O O O O O O Si O O O O Si O O O O Si O O O O Hf O O Hf O O O O O O O Hf O O O O O O Hf O O O O Hf O O O Hf Hf O O Hf Hf O O O O O O O O Hf O Hf O Hf Hf O Hf O Hf O Hf O Hf Hf O Hf O O Hf O Hf Hf O O Hf O Hf O O O Ce Ce O O Yb O Yb O", "tags": "11101010001001110000010010011111101100010101111100010010000101001011001012222211221111222121212211221211112221111112122212222121211121212221121111111111111", "positions_angstrom": [[3.072, 4.882, 10.424], [2.75, 6.27, 11.281], [10.225, 1.694, 10.898], [10.174, 3.996, 5.253], [7.873, 0.154, 16.469], [6.128, 1.006, 5.731], [5.798, 1.229, 10.34], [4.032, 7.667, 8.355], [0.287, 7.834, 7.569], [8.171, 8.088, 7.919], [6.387, 6.217, 15.546], [9.475, 1.37, 5.645], [5.433, 10.312, 6.626], [2.98, 3.654, 9.368], [10.062, 8.609, 9.839], [8.679, 10.237, 11.466], [9.619, 8.668, 8.319], [2.504, 10.096, 6.887], [2.319, 4.42, 5.632], [2.261, 8.677, 6.085], [0.765, 8.012, 6.025], [7.108, 6.948, 10.098], [1.303, 0.606, 6.514], [10.314, 9.224, 5.414], [6.31, 8.757, 11.859], [5.412, 8.695, 6.308], [7.575, 3.194, 5.555], [0.539, 4.963, 12.973], [2.7, 8.685, 15.224], [3.614, 1.099, 11.954], [7.214, 7.467, 11.685], [8.613, 1.295, 11.049], [9.876, 4.24, 9.95], [4.936, 7.294, 7.05], [4.204, 0.981, 10.472], [0.35, 3.154, 10.6], [6.409, 2.52, 7.858], [6.594, 1.3, 8.919], [6.242, 6.45, 7.498], [3.737, 2.219, 9.531], [8.523, 5.543, 8.477], [9.72, 8.999, 11.338], [10.264, 0.127, 6.298], [8.093, 1.387, 9.507], [0.861, 3.548, 12.099], [9.48, 5.137, 13.273], [4.093, 9.817, 10.302], [6.901, 6.427, 12.958], [9.132, 2.937, 5.962], [0.816, 5.0, 5.886], [6.099, 10.469, 8.108], [2.548, 7.632, 10.359], [6.217, 2.586, 6.232], [9.75, 4.507, 8.351], [1.306, 6.072, 12.04], [9.269, 3.171, 7.566], [0.504, 5.069, 7.484], [4.152, 6.164, 6.174], [0.719, 6.55, 5.321], [0.456, 9.386, 12.296], [3.755, 4.588, 6.405], [1.249, 4.747, 14.386], [2.544, 9.824, 8.479], [3.454, 4.271, 7.968], [3.976, 6.51, 12.266], [7.463, 6.754, 8.49], [1.477, 3.053, 9.462], [7.877, 2.095, 12.204], [3.888, 0.28, 6.485], [4.923, 3.544, 5.906], [3.303, 8.693, 9.397], [9.679, 10.195, 7.761], [4.27, 4.718, 14.761], [2.766, 2.443, 20.727], [0.04, 2.435, 20.921], [4.17, 7.684, 21.217], [2.798, 0.686, 22.678], [8.05, 0.687, 22.678], [8.207, 5.794, 14.735], [8.987, 6.009, 16.806], [0.034, 5.931, 20.926], [8.044, 4.186, 22.692], [10.339, 0.912, 14.129], [7.261, 3.921, 15.05], [5.374, 1.09, 14.363], [4.248, 5.721, 17.084], [9.417, 4.182, 21.217], [2.794, 4.183, 22.687], [0.36, 0.68, 22.736], [4.059, 4.225, 19.195], [2.758, 5.929, 20.73], [3.526, 9.35, 16.489], [8.008, 5.929, 20.731], [7.992, 5.87, 18.516], [8.017, 2.445, 20.731], [0.041, 9.43, 20.918], [2.214, 4.004, 17.423], [1.534, 6.457, 17.233], [1.508, 2.434, 22.309], [8.047, 7.682, 22.682], [2.435, 1.018, 17.28], [5.606, 7.689, 22.747], [5.0, 6.634, 14.001], [3.244, 2.503, 18.383], [2.925, 9.932, 14.129], [4.02, 0.687, 19.165], [4.17, 4.186, 21.216], [6.759, 2.437, 22.314], [5.287, 9.434, 20.925], [8.992, 9.476, 16.914], [8.85, 0.71, 19.122], [2.551, 2.061, 14.597], [9.338, 7.626, 18.964], [5.094, 8.498, 14.368], [2.993, 7.109, 14.919], [0.356, 7.683, 22.742], [3.761, 0.977, 15.677], [5.61, 0.686, 22.739], [9.422, 7.68, 21.214], [5.603, 4.186, 22.745], [7.816, 9.13, 18.7], [4.176, 0.688, 21.213], [2.795, 7.682, 22.684], [6.754, 5.935, 22.317], [5.291, 2.438, 20.924], [8.177, 2.539, 18.59], [5.284, 5.937, 20.93], [2.901, 9.579, 18.465], [2.765, 9.433, 20.728], [3.018, 5.895, 18.597], [10.496, 7.766, 17.118], [7.785, 10.471, 14.86], [1.507, 9.43, 22.309], [9.31, 7.518, 14.939], [8.017, 9.433, 20.729], [2.546, 5.176, 15.758], [0.353, 4.181, 22.743], [9.427, 0.682, 21.211], [6.757, 9.434, 22.311], [6.798, 7.463, 18.574], [6.872, 4.166, 18.006], [1.503, 5.93, 22.313], [3.714, 7.747, 19.046], [5.64, 4.42, 16.32], [1.079, 8.982, 18.243], [8.826, 7.813, 12.005], [8.17, 1.754, 16.661], [9.704, 9.368, 14.25], [1.563, 1.181, 13.048], [6.668, 10.258, 17.471], [9.246, 4.114, 19.074], [4.995, 9.939, 12.962], [4.616, 2.562, 16.806], [7.306, 2.002, 14.193], [1.066, 8.727, 15.527]]}, "structure_after_r2SCAN": {"cell_angstrom": [10.5, 10.5, 28.0], "elements": "O Si O O Si O O O O O O O Si Si O O Si Si O O Si O O O O O O Si Si O Si Si O Si Si Si O Si O O O Si Si O O O O O Si Si O O Si Si O O O O O O Si O O O O Si O O O O Si O O O O Hf O O Hf O O O O O O O Hf O O O O O O Hf O O O O Hf O O O Hf Hf O O Hf Hf O O O O O O O O Hf O Hf O Hf Hf O Hf O Hf O Hf O Hf Hf O Hf O O Hf O Hf Hf O O Hf O Hf O O O Ce Ce O O Yb O Yb O", "tags": "11101010001001110000010010011111101100010101111100010010000101001011001012222211221111222121212211221211112221111112122212222121211121212221121111111111111", "positions_angstrom": [[3.016, 4.795, 10.387], [2.744, 6.18, 11.235], [10.26, 1.589, 10.835], [10.174, 3.996, 5.253], [8.106, -0.144, 16.341], [6.128, 1.006, 5.731], [5.801, 1.195, 10.339], [4.032, 7.667, 8.355], [0.287, 7.834, 7.569], [8.171, 8.088, 7.919], [6.453, 6.015, 15.424], [9.475, 1.37, 5.645], [5.433, 10.312, 6.626], [2.963, 3.589, 9.319], [10.073, 8.507, 9.831], [8.662, 10.133, 11.336], [9.619, 8.668, 8.319], [2.504, 10.096, 6.887], [2.319, 4.42, 5.632], [2.261, 8.677, 6.085], [0.765, 8.012, 6.025], [7.088, 6.937, 10.09], [1.303, 0.606, 6.514], [10.314, 9.224, 5.414], [6.291, 8.614, 12.0], [5.412, 8.695, 6.308], [7.575, 3.194, 5.555], [0.574, 4.834, 12.907], [3.133, 8.393, 15.003], [3.65, 1.114, 11.93], [7.23, 7.355, 11.701], [8.653, 1.2, 10.998], [9.913, 4.187, 9.935], [4.936, 7.294, 7.05], [4.205, 0.966, 10.437], [0.366, 3.054, 10.535], [6.409, 2.52, 7.858], [6.594, 1.3, 8.919], [6.242, 6.45, 7.498], [3.752, 2.167, 9.457], [8.523, 5.543, 8.477], [9.712, 8.914, 11.326], [10.264, 0.127, 6.298], [8.098, 1.382, 9.476], [0.928, 3.436, 12.019], [9.514, 4.962, 13.211], [4.089, 9.785, 10.317], [6.897, 6.216, 12.86], [9.132, 2.937, 5.962], [0.816, 5.0, 5.886], [6.099, 10.469, 8.108], [2.571, 7.589, 10.374], [6.217, 2.586, 6.232], [9.75, 4.507, 8.351], [1.314, 5.991, 12.011], [9.269, 3.171, 7.566], [0.504, 5.069, 7.484], [4.152, 6.164, 6.174], [0.719, 6.55, 5.321], [0.487, 9.323, 12.228], [3.755, 4.588, 6.405], [1.312, 4.554, 14.29], [2.544, 9.824, 8.479], [3.454, 4.271, 7.968], [4.019, 6.303, 12.177], [7.463, 6.754, 8.49], [1.478, 2.943, 9.382], [7.966, 2.001, 12.18], [3.888, 0.28, 6.485], [4.923, 3.544, 5.906], [3.287, 8.67, 9.4], [9.679, 10.195, 7.761], [4.434, 4.429, 14.617], [2.945, 2.155, 20.556], [0.219, 2.147, 20.75], [4.349, 7.396, 21.046], [2.977, 0.398, 22.507], [8.228, 0.399, 22.507], [8.309, 5.542, 14.718], [9.12, 5.603, 16.629], [0.213, 5.643, 20.755], [8.223, 3.898, 22.521], [10.535, 0.752, 14.234], [7.34, 3.679, 15.001], [5.528, 0.841, 14.347], [4.37, 5.413, 16.942], [9.596, 3.894, 21.046], [2.973, 3.895, 22.516], [0.538, 0.392, 22.565], [4.239, 3.943, 19.045], [2.936, 5.641, 20.558], [3.742, 9.161, 16.379], [8.186, 5.641, 20.56], [8.2, 5.568, 18.38], [8.195, 2.157, 20.56], [0.219, 9.142, 20.747], [2.335, 3.696, 17.364], [1.678, 6.09, 17.134], [1.686, 2.146, 22.138], [8.225, 7.394, 22.511], [2.573, 0.788, 17.192], [5.784, 7.401, 22.576], [5.017, 6.306, 13.925], [3.379, 2.226, 18.312], [2.942, 9.923, 14.073], [4.221, 0.406, 19.004], [4.349, 3.898, 21.045], [6.937, 2.149, 22.143], [5.465, 9.146, 20.754], [9.272, 9.24, 16.794], [9.068, 0.44, 18.96], [2.728, 2.045, 14.574], [9.557, 7.309, 18.786], [4.66, 8.28, 14.112], [3.11, 6.682, 14.896], [0.534, 7.395, 22.57], [3.847, 0.793, 15.603], [5.789, 0.398, 22.568], [9.601, 7.392, 21.043], [5.782, 3.898, 22.574], [8.06, 8.813, 18.549], [4.354, 0.4, 21.042], [2.973, 7.394, 22.513], [6.933, 5.647, 22.146], [5.47, 2.15, 20.753], [8.345, 2.26, 18.442], [5.462, 5.649, 20.759], [3.123, 9.289, 18.321], [2.943, 9.145, 20.557], [3.171, 5.605, 18.462], [10.783, 7.472, 16.98], [8.022, 10.156, 14.735], [1.685, 9.142, 22.138], [9.453, 7.268, 14.923], [8.195, 9.145, 20.558], [2.668, 4.795, 15.651], [0.531, 3.893, 22.572], [9.606, 0.394, 21.04], [6.935, 9.146, 22.14], [7.042, 7.162, 18.376], [7.028, 3.897, 17.906], [1.681, 5.642, 22.142], [3.891, 7.444, 18.891], [5.764, 4.161, 16.259], [1.312, 8.678, 18.092], [8.836, 7.725, 12.014], [8.309, 1.481, 16.51], [10.053, 9.111, 14.292], [1.623, 1.164, 13.071], [6.904, 9.934, 17.328], [9.431, 3.811, 18.92], [4.98, 9.957, 12.845], [4.762, 2.331, 16.711], [7.554, 1.71, 14.178], [1.392, 8.364, 15.382]]}, "run_times": ["melt and quench of 2 cells with the learned potential PET-MAD, 64 runs (155 atoms): 1,972 to 4,486 s each on 4 vCPUs (AMD EPYC, Intel Xeon).", "r²SCAN relaxation in VASP, 128 runs (155 atoms): 1,279 to 12,850 s each on 16 vCPUs (AMD EPYC, Intel Xeon).", "HSE06 single point in VASP, 4 runs (155 atoms): 1,274 to 2,523 s each on 16 vCPUs (AMD EPYC, Intel Xeon)."]}